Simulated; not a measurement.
{"formula": "LuNiGe3", "space_group": "Cmmm", "property": "relaxed structure and formation energy", "method": {"name": "r²SCAN", "program": "dft", "known_error": "On alloys and other crystals with few anions or none in our tests, it missed measured formation enthalpies by 0.05 eV per atom and volumes by 1.5% on average. Its competing phases and elements may have used one too. Put on one zero, their energies agreed within 0.13 meV per atom in nine of ten, but about one magnetic run in fifty ended in another state."}, "notes": ["A learned potential took the relaxation's first steps, and DFT finished it. No distortion of lower symmetry was looked for, except any that an order of spins or orbitals brings, so the crystal may be unstable against one.", "The hull is built from a list of measured and predicted phases of these elements, in the same method. Most of those were relaxed by a learned potential and then loosely by DFT, which in a few left the potential's cell as it was.", "In our tests the cohesive energies of 22 transition metals missed by 0.4 eV per atom on average, and a compound carries its elements' errors in proportion.", "The states at the Fermi level are averaged over about 0.1 eV.", "A label such as Ge1 counts that element's sites, in the structure's order.", "The formation energy is relative to hcp Lu (ferromagnetic in r²SCAN, unlike the real metal; the moments lower it by about 25 meV per atom), ferromagnetic fcc Ni and diamond Ge."], "values": {"formation_energy_eV_per_atom": -0.523, "energy_above_hull_meV_per_atom": 6, "cohesive_energy_eV_per_atom": 4.65, "band_gap_eV": 0.0, "states_at_fermi_level_per_eV_per_atom": 0.25, "unenhanced_sommerfeld_coefficient_mJ_per_K2_per_mol_of_atoms": 0.58, "density_g_per_cm3": 8.66, "volume_Å3_per_atom": 17.32, "magnetic_order": "none", "dimensions_of_bonding": 3, "is_polar": false, "nearest_neighbours_Å": {"Ni–Ge": 2.25, "Lu–Ge": 3.03}, "neighbours": {"Lu": "10 Ge at 3.03 to 3.16 Å and 4 Ni at 3.10 Å", "Ni": "5 Ge (1 at 2.25, 2 at 2.31 and 2 at 2.32 Å) and 4 Lu at 3.10 Å", "Ge1": "2 Ni at 2.31 Å, 5 Ge (1 at 2.45 and 4 at 2.85 Å) and 2 Lu at 3.11 Å", "Ge2": "2 Ni at 2.32 Å, 5 Ge (1 at 2.47 and 4 at 2.85 Å) and 2 Lu at 3.10 Å", "Ge3": "1 Ni at 2.25 Å, 2 Ge at 2.47 Å and 6 Lu (4 at 3.03 and 2 at 3.16 Å)"}, "lowest_mixture_of_other_formulas": [{"formula": "LuNiGe2", "space_group": "Immm", "share_of_atoms": 0.8, "formation_energy_eV_per_atom": -0.661, "structure_is_from": "the Materials Project"}, {"formula": "Ge", "share_of_atoms": 0.2}], "energy_above_that_mixture_meV_per_atom": 6}, "structure": {"cell": {"a": 4.044, "b": 21.333, "c": 4.014}, "sites": [["Lu", "4i", 0, 0.1685, 0], ["Ni", "4j", 0, 0.3887, 0.5], ["Ge", "4i", 0, 0.4425, 0], ["Ge", "4j", 0, 0.0579, 0.5], ["Ge", "4j", 0, 0.2831, 0.5]], "relaxed_in": "r²SCAN", "before_relaxation": {"source": "a calculated one from the Materials Project", "space_group": "Cmmm", "cell": {"a": 4.083, "b": 21.533, "c": 4.046}, "sites": [["Lu", "4i", 0, 0.169, 0], ["Ni", "4j", 0, 0.3884, 0.5], ["Ge", "4i", 0, 0.4426, 0], ["Ge", "4j", 0, 0.0577, 0.5], ["Ge", "4j", 0, 0.2829, 0.5]]}}, "notes_on_the_results": {"notes": ["Learned potentials relaxed some other structures of this formula and put them higher, and DFT didn't calculate them. The nearest is in space group I4mm, and is estimated to lie about 140 meV per atom higher.", "The relaxed crystal is itself among the listed phases, one from the Materials Project, and the Materials Project or the COD lists a sample in its space group.", "No lower state came from starting with parallel or opposed spins."]}, "run_times": {"relaxation_and_ground_state": ["r²SCAN single point, 10 runs (10 atoms): from 13 s (243 k-points, light settings) to 37 s (243 k-points, spin-polarised, light settings) on 4 vCPUs (AMD EPYC), summing to 3.7 min.", "r²SCAN single point, 4 runs (20 atoms, spin-polarised, light settings): from 12 s (135 k-points) to 18 s (100 k-points) on 16 vCPUs (AMD EPYC), summing to 63 s.", "r²SCAN relaxation (10 atoms, 243 k-points, 6 steps): 12 s on 16 vCPUs (AMD EPYC).", "r²SCAN single point with band energies (10 atoms, 240 k-points, bands at 212 k-points): 14 s on 16 vCPUs (AMD EPYC).", "Together these used 38 vCPU-minutes."]}}